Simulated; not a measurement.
{"formula": "Hf3Ir2Sn3", "space_group": "P-62m", "property": "Bader charges", "method": {"name": "r²SCAN, with Bader's analysis of the density", "program": "our DFT code", "known_error": "In our tests on over 100 crystals, our DFT code's and VASP's mean charges of an element differed by 0.01 e in the median, and by about 0.3 e at most, in perchlorates, where our DFT code's match a calculation with all the electrons."}, "notes": ["A Bader charge is not an oxidation state: in a salt it's usually smaller, and in an alloy it also counts how the atoms share the space.", "Our own script averages the atoms' charges, and gives any maximum of the density on a bond between two like atoms of a non-metal or metalloid to those atoms.", "Electrons between the atoms, as in an electride, count as an atom's unless the density has a maximum there.", "The values leave out spin–orbit coupling."], "structure": {"cell": {"a": 7.6, "c": 3.168}, "sites": [["Hf", "3f", 0.3919, 0, 0], ["Ir", "2d", "1/3", "2/3", 0.5], ["Sn", "3g", 0.7478, 0, 0.5]], "relaxed_in": "r²SCAN", "starting_structure": "a calculated one from the Alexandria database"}, "values": {"mean_charges_e": {"Hf": 1.61, "Ir": -1.81, "Sn": -0.4}, "mean_basin_volumes_Å3": {"Hf": 13.8, "Ir": 23.2, "Sn": 23.6}}, "ground_state": {"method": "r²SCAN", "program": "our DFT code", "energy_above_hull_meV_per_atom": 77, "magnetic_order": "none"}, "run_times": {"this_property": ["Our DFT code, r²SCAN single point with Bader charges (8 atoms, 784 k-points): 40 s on 4 vCPUs (AMD EPYC)."]}}